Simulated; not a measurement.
{"formula": "Hf2Ga", "space_group": "I4/mcm", "property": "surface energy and work function", "of": {"face": "(1 0 0)", "termination": "Hf, with Ga at 1.03 Å beneath it as cut"}, "method": {"name": "r²SCAN on a slab", "program": "dft", "known_error": "In our r²SCAN tests, work functions were 0.2 eV too low on average and up to 0.7 (37 faces of 16 crystals), and five elements' mean surface energies within 21% of measurement; compounds' are untested."}, "notes": ["The surface stress is rough: in our test on one face of a metal, it went from 0.8 to 1.9 N/m with the mesh and the thickness.", "The cut breaks 34.1 Hf–Hf (3.20 to 3.58 Å) and 22.7 Hf–Ga (2.85 Å) bonds per nm², for the two new faces together.", "The slab is bare and stoichiometric. A learned potential (PET-OMat) chose its cut and starting positions, from which r²SCAN relaxed it. A reconstruction may have been missed, and no other thickness was tried.", "The values leave out spin–orbit coupling."], "structure": {"cell": {"a": 6.682, "c": 5.263}, "sites": [["Hf", "8h", 0.1541, 0.6541, 0], ["Ga", "4a", 0, 0, 0.25]], "relaxed_in": "r²SCAN", "starting_structure": "a measured one from the Crystallography Open Database", "slab": {"atoms": 30, "thickness_A": 16.7, "surface_cell": {"a": 5.26, "b": 6.68, "gamma": 90.0}}}, "values": {"surface_energy_J_per_m2": 2.28, "work_function_eV": 3.1, "tensile_surface_stress_averaged_over_directions_N_per_m": -0.6, "outer_atoms_move_out_from_slab_middle_A": {"Hf": -0.28}}, "ground_state": {"method": "r²SCAN", "program": "dft", "energy_above_hull_meV_per_atom": 0, "magnetic_order": "none"}, "notes_on_the_results": {"notes": ["Another cut of this face gives 2.3 J/m²."]}, "run_times": {"this_property": ["The learned potential PET-OMat, first guess at the structure, which DFT may not use (6 atoms): 10 s on 4 vCPUs (Intel Xeon).", "The learned potential PET-OMat, screening and relaxations of candidate slabs, 3 runs (at most 112 atoms): from 34 s (1 face) to 3.6 min (13 faces) on 16 vCPUs, summing to 4.7 min.", "r²SCAN relaxation in a fixed cell (24 atoms, 49 k-points, cell with vacuum, 6 steps): 81 s on 16 vCPUs (AMD EPYC).", "r²SCAN relaxation in a fixed cell (18 atoms, 49 k-points, cell with vacuum, 5 steps): 2.6 min on 4 vCPUs (Intel Xeon Platinum 8375C).", "r²SCAN single point, 4 runs: from 70 s (6 atoms, 1,600 k-points) to 2.7 min (18 atoms, 121 k-points, cell with vacuum) on 4 vCPUs, summing to 8.1 min.", "r²SCAN relaxation in a fixed cell, 2 runs (cell with vacuum): 44 s (30 atoms, 42 k-points, 5 steps) and 3.7 min (60 atoms, 21 k-points, 7 steps) on 16 vCPUs (Intel Xeon).", "r²SCAN single point, 3 runs: from 82 s (30 atoms, 99 k-points, cell with vacuum) to 7.6 min (60 atoms, 55 k-points, cell with vacuum) on 16 vCPUs (Intel Xeon), summing to 10 min.", "r²SCAN single point (6 atoms, 1,980 k-points): 2.6 min on 4 vCPUs (Intel Xeon).", "Together these used 6.5 vCPU-hours.", "These runs were for 4 cuts of its faces together."]}}